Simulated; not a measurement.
{"formula": "TlBa2PrCu2O7", "space_group": "P4/mmm", "property": "relaxed structure and formation energy", "method": {"name": "r²SCAN", "program": "our DFT code", "known_error": "On compounds of trivalent lanthanides with 4f in the core in our tests, it missed measured volumes by 1.5% and five formation enthalpies by 0.1 eV per atom on average. Its competing phases and elements may have used any of our builds. Put on one zero, their energies agreed within 0.13 meV per atom in nine of ten, but about one magnetic run in fifty ended in another state."}, "notes": ["The values with spin–orbit coupling rest on a further run, with no atom moved and the spins started along c. All the others leave it out.", "The hull is built from a list of measured and predicted phases of these elements, in the same method. Most of those were relaxed by a learned potential and then loosely by DFT, which in a few left the potential's cell as it was.", "A label such as O1 counts that element's sites, in the structure's order.", "Our list of phases has no other structure of this formula, so none was compared.", "Pr is calculated as trivalent, with its 4f electrons held in the core, so their moment and levels are left out. Its PAW file is pslibrary's, regenerated with an added f projector that was set by agreement with VASP.", "Its gap is called direct or indirect in the zone of the magnetic cell, which is twice as large as the crystal's primitive cell and folds its bands.", "Its values with spin–orbit coupling are our DFT code's without it, plus the changes that VASP finds in r²SCAN, since our DFT code can't add it with our PAW files that hold 4f electrons in the core.", "r²SCAN can choose the wrong magnetic order, or give one to a crystal that really has none."], "caution": "Some of these results are doubtful; see the notes after them.", "values": {"formation_energy_eV_per_atom": -2.011, "energy_above_hull_meV_per_atom": 0, "band_gap_eV": 0.36, "gap_is_direct": false, "least_direct_gap_eV": 0.67, "density_g_per_cm3": 7.43, "volume_Å3_per_atom": 14.77, "magnetic_order_without_4f_moments": "antiferromagnetic", "kind_of_order_is_decided_in_this_method": true, "net_moment_without_4f_moments_μB_per_formula_unit": 0.0, "formation_energy_with_spin_orbit_eV_per_atom": -2.004, "band_gap_with_spin_orbit_eV": 0.34, "dimensions_of_bonding": 3, "is_polar": false, "nearest_neighbours_Å": {"Cu–O": 1.95, "Tl–O": 2.07, "Pr–O": 2.49, "Ba–O": 2.58}, "neighbours": {"Tl": "6 O (2 at 2.07 and 4 at 2.75 Å, the nearest two 180° apart)", "Ba": "9 O (1 at 2.58, 4 at 2.80 and 4 at 2.94 Å)", "Pr": "8 O at 2.49 Å [PrO₈ cube]", "Cu": "5 O (4 at 1.95 and 1 at 2.54 Å)", "O1": "2 Ba at 2.58 Å and 4 Tl at 2.75 Å", "O2": "1 Tl at 2.07 Å, 1 Cu at 2.54 Å and 4 Ba at 2.80 Å", "O3": "2 Cu at 1.95 Å (170° apart), 2 Pr at 2.49 Å and 2 Ba at 2.94 Å"}, "shortest_distances_of_other_pairs_Å": {"Pr–Cu": 3.25, "Ba–Cu": 3.42, "Cu–Cu": 3.45, "Ba–Pr": 3.76, "Tl–Ba": 3.77, "Tl–Tl": 3.89, "Ba–Ba": 3.89, "Pr–Pr": 3.89}, "lowest_mixture_of_other_formulas": [{"formula": "Ba2PrCu4O8", "space_group": "Cmmm", "share_of_atoms": 0.462, "formation_energy_eV_per_atom": -1.855, "structure_is_from": "the Materials Project"}, {"formula": "Tl2Ba2O5", "space_group": "Pnma", "share_of_atoms": 0.277, "formation_energy_eV_per_atom": -1.769, "structure_is_from": "the Materials Project"}, {"formula": "BaPr2CuO5", "space_group": "P4/mbm", "share_of_atoms": 0.208, "formation_energy_eV_per_atom": -2.824, "structure_is_from": "the Materials Project"}, {"formula": "BaCuO2", "space_group": "Cmcm", "share_of_atoms": 0.031, "formation_energy_eV_per_atom": -1.864, "structure_is_from": "the Materials Project"}, {"formula": "Tl2O", "space_group": "R-3m", "share_of_atoms": 0.023, "formation_energy_eV_per_atom": -0.664, "structure_is_from": "the Materials Project"}], "energy_above_that_mixture_meV_per_atom": -6}, "structure": {"cell": {"a": 3.892, "c": 12.68}, "sites": [["Tl", "1a", 0, 0, 0], ["Ba", "2h", 0.5, 0.5, 0.2034], ["Pr", "1d", 0.5, 0.5, 0.5], ["Cu", "2g", 0, 0, 0.3638], ["O", "1c", 0.5, 0.5, 0], ["O", "2g", 0, 0, 0.1636], ["O", "4i", 0, 0.5, 0.3771]], "relaxed_in": "r²SCAN", "before_relaxation": {"source": "a calculated one from the Open Quantum Materials Database", "space_group": "P4/mmm", "cell": {"a": 3.885, "c": 12.688}, "sites": [["Tl", "1a", 0, 0, 0], ["Ba", "2h", 0.5, 0.5, 0.2062], ["Pr", "1d", 0.5, 0.5, 0.5], ["Cu", "2g", 0, 0, 0.3635], ["O", "1c", 0.5, 0.5, 0], ["O", "2g", 0, 0, 0.1672], ["O", "4i", 0, 0.5, 0.3785]]}}, "notes_on_the_results": {"notes": ["A learned potential took the relaxation's first steps, and DFT finished it. Its relaxation looked for no distortion of lower symmetry, except any that an order of spins or orbitals brings. A separate calculation of its harmonic phonons, in the same method, gave an imaginary mode. That may mean that the crystal would distort at 0 K, but in a metal or a magnet it can also be only an error of that calculation. These values are for the structure as given.", "Through its 6 O, Tl shares edges with 4 Tl and 8 Ba, and corners with 4 Tl (Tl–O–Tl 180°) and 2 Cu. Through its 9 O, Ba shares faces with 4 Ba, 1 Pr and 4 Cu, edges with 4 Tl, and corners with 5 Ba and 4 Pr. Through its 8 O, Pr shares faces with 2 Ba, edges with 4 Pr and 8 Cu, and corners with 8 Ba. Through its 5 O, Cu shares faces with 4 Ba, edges with 4 Pr, and corners with 1 Tl and 4 Cu (Cu–O–Cu 170°).", "The formation energy is relative to hcp Tl, bcc Ba, double hcp Pr, fcc Cu and O₂ molecules.", "The relaxed crystal is itself among the listed phases, one from our own calculations.", "Holding 4f in the core leaves false steps in formation energy from one lanthanide to the next. In our tests against measurement, and relative to La₂O₃, the sesquioxides in plain r²SCAN are bound too weakly by 0.4 eV for each Pr, 0.25 for Nd and 0.1 for Sm, and too strongly by up to 0.1 for Tb to Er and 0.2 for Tm. Gd's and Lu's, with 4f in the valence, are 0.15 and 0.2 too weak on that scale. The steps are smaller in alloys. The energy above the hull mostly cancels these steps. r²SCAN binds monovalent Cu in oxides too weakly against divalent Cu and the metal, by about 0.1 eV for each Cu atom in our test against measurement. So it makes Cu₂O unstable against CuO and Cu, though the real one is stable. A frozen 4f shell overstates the lanthanides' contraction. In our r²SCAN tests against measured cells, insulators' volumes were typically 2% too large with Pr or Nd and 1 to 2% too small with Dy to Tm, against 0.5% too large with Y, La or Lu. Pr's filled 4f level can really lie above the anions' bands, and narrow the gap greatly. Pr₂O₃'s measured optical gap is 3.9 eV (quoted by Boust et al., arXiv:2110.00400), while in our test HSE06 gave 5.3 with Pr's 4f shell frozen.", "In VASP's r²SCAN, the gap with spin–orbit coupling is 0.33 eV, against 0.35 eV without it.", "Without a U, the gap in r²SCAN of a compound with moments on an open d shell can be several times too narrow."]}, "run_times": {"relaxation_and_ground_state": ["Our DFT code, r²SCAN single point, 7 runs (13 atoms): from 9 s (144 k-points, light settings) to 28 s (144 k-points, spin-polarised, light settings) on 4 vCPUs (AMD EPYC), summing to 2.1 min.", "Our DFT code, r²SCAN single point, 16 runs (spin-polarised): from 11 s to 22 s (both of those: 26 atoms, 72 k-points, light settings) on 16 vCPUs (AMD EPYC), summing to 3.9 min.", "Our DFT code, r²SCAN relaxation, 4 runs (spin-polarised): from 15 s (13 atoms, 196 k-points, 6 steps) to 23 s (26 atoms, 100 k-points, 5 steps) on 16 vCPUs (AMD EPYC), summing to 76 s.", "Our DFT code, r²SCAN single point with band energies, 4 runs (26 atoms, 100 k-points, spin-polarised): from 14 s (bands at 7 k-points) to 29 s (bands at 25 k-points) on 16 vCPUs (AMD EPYC), summing to 88 s."]}}